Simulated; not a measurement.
{"formula": "Ba6SeS5", "space_group": "C2/m", "property": "refractive index and optical absorption", "method": {"name": "r²SCAN+rVV10 by independent particles, moved to HSE06's gap, without excitons, local fields, phonons or spin–orbit coupling", "program": "dft", "known_error": "In our tests on 54 crystals with direct gaps over 1.2 eV, it missed the refractive index measured below the gap by 3% on average, while Abbe numbers were about a quarter too high, and absorption near the edge was often only half the measured."}, "notes": ["The onsets share the error of HSE06's gap. In our tests on 150 semiconductors to which it gave 1 to 4 eV, HSE06 missed the measured gap by 0.3 eV on average, and was up to about 1 eV too narrow in ionic ones.", "Coordinates of k are in the reciprocal axes of the conventional cell.", "The remaining notes are on the crystal's structure and ground state.", "The gap in r²SCAN+rVV10 is typically 20 to 30% too narrow, by our tests."], "caution": "Some of these results are doubtful; see the notes after them.", "structure": {"cell": {"a": 7.873, "b": 13.637, "c": 7.872, "beta": 109.48}, "sites": [["Ba", "4i", 0.2542, 0, 0.7465], ["Ba", "8j", 0.2465, 0.3306, 0.7478], ["Se", "2a", 0, 0, 0], ["S", "2d", 0, 0.5, 0.5], ["S", "4g", 0, 0.3332, 0], ["S", "4h", 0, 0.1658, 0.5]], "relaxed_in": "r²SCAN+rVV10", "starting_structure": "a calculated one from the Alexandria database"}, "values": {"refractive_index_at_long_wavelengths": 2.11, "electronic_permittivity": 4.47, "refractive_index_at_589_nm": 2.22, "birefringence_at_long_wavelengths": 0.0, "birefringence_at_589_nm": 0.0, "abbe_number": 13, "onset_of_direct_absorption_at_1_per_μm_eV": 3.18, "onset_above_band_gap_eV": 0.14, "onset_of_direct_absorption_at_10_per_μm_eV": 3.47, "direct_absorption_at_589_nm_per_μm": 0, "efficiency_of_an_ideal_solar_cell_0.5_μm_thick_by_direct_absorption_percent": 2.7}, "ground_state": {"method": "r²SCAN+rVV10", "program": "dft", "energy_above_hull_meV_per_atom": 3, "magnetic_order": "none"}, "notes_on_the_results": {"notes": ["Every transition is moved up by 0.61 eV, which makes the least direct gap 3.18 eV, as in HSE06. The band gap in HSE06 is 3.04 eV, and without phonons nothing is absorbed between the two.", "The transition across r²SCAN+rVV10's least direct gap, at the zone-boundary point k = (0.5, 0.5, −0.5), is allowed: its Kane energy 2|p|²/m is 2.16 eV, as a mean over polarisations. That is summed over the 2 transitions within about 0.03 eV of the lowest.", "Up to 10 eV, the mean ε₂, smoothed, has peaks of 7.0 at 6.9 eV and 7.4 at 7.7 eV.", "Sunlight (AM1.5G) offers 1.7 mA/cm² above the band gap of 3.04 eV, of which a film 500 nm thick on a mirror, with no reflection at its front, absorbs 1.1 by direct transitions. With only the radiative loss of a perfect absorber with that gap, a film's efficiency would be 2.7%.", "Spin–orbit coupling, which is left out, narrows the band gap by 0.06 eV, and may move the onsets by as much."]}, "run_times": {"this_property": ["HSE06 single point with band energies (12 atoms, 3×3×3 k-mesh, bands at 7 k-points): 31 s on 16 vCPUs (AMD EPYC).", "r²SCAN+rVV10 single point with independent-particle optics, 2 runs (12 atoms, 36 k-points): 45 s (1 k-point for the optics, 59 empty bands) and 15 min (99 empty bands) on 4 vCPUs (AMD EPYC).", "Together these used 71 vCPU-minutes."]}}